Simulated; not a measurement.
{"material": "amorphous SiO₂/largely crystalline HfO₂ with an oxide layer of 75% Sr and 25% Ga", "family": "dipole layers between amorphous silica and largely crystalline hafnia", "design": {"dopant": "Sr", "codopant": "Ga", "share": 25}, "added_cations_1e14_per_cm2": {"Ga": 1.81, "Sr": 5.44}, "method": "Learned potentials made this structure. NEP89 quenched the two films, and PET-MAD relaxed them, and then, with every mass set to 25 u, melted the middle of the stack at 5000 K, held it at 3200 K for 4.5 ps, cooled it to 1400 K in 9 ps and then to 100 K, and relaxed it. r²SCAN at 500 eV (PAW, Γ point, dipole correction) then relaxed it for up to 12 steps, towards 0.12 eV/Å. Atoms tagged 0 stayed where the potentials put them, and those tagged 2 moved as one body. The undoped stacks' and crystalline oxides' values were calculated beforehand in the DFT code, with the same PAW files. A threshold shift is the vacuum step of a blank, which is the same stack with a layer of HfO₂, less this stack's.", "check_against_measurements": "This method missed its check: for six elements, differences between mean shifts were 0.32 V off, where 0.25 was allowed and predicting no change gives 0.44. That supports a large change's direction, and not its size. The other quantities are unchecked. No measured shift was compared for Ga. Measured with Sr alone, in other stacks: the most negative of five caps of unknown dose (Kirsch et al., Applied Physics Letters, 2008), whose shifts were 0.25 to 0.6 V in size (Sivasubramani et al., VLSI Symposium 2007).", "limits": "There is no silicon channel, gate metal or fixed charge, and the layer was put at the interface by hand. The potentials have no explicit long-range electrostatics. PET-MAD's energies favour large dipoles more than r²SCAN's do, so it probably exaggerates differences between layers. The slab's free faces can set its gap. The melt's height is fixed by an assumed volume for each oxide, which the added thickness mostly repeats.", "note": "This is one small glass. Its step scatters from glass to glass by 0.6 to 1.2 V, depending on the layer, so only the mean of many is a prediction. A state's shares are as the DFT code divides it among the atoms, and another division would give other shares.", "zero_of_the_shifts": "The blank only adds HfO₂ to HfO₂, which should shift nothing, yet its vacuum step lies 0.26 ± 0.05 V from that of the stack with no layer, for an unknown cause. So the zero of these shifts is unsure by about that much, and those from the blank were mostly more negative than the measured ones.", "threshold_shift_of_all_cells_V": {"mean": -0.777, "standard_error": 0.074, "cells": 128, "mean_from_the_stack_with_no_layer": -0.512}, "r2SCAN": {"vacuum_step_hafnia_less_silica_eV": -1.119, "slab_gap_eV": 3.986, "highest_filled_state_shares": {"O": 0.94, "Si": 0.05, "Hf": 0.0, "Ga": 0.0, "Sr": 0.01}, "lowest_empty_state_shares": {"O": 0.57, "Si": 0.03, "Hf": 0.11, "Ga": 0.04, "Sr": 0.25}, "threshold_shift_V": -0.375, "largest_force_left_eV_per_angstrom": 0.105, "dopants": {"Ga": {"effective_coordination_number": 3.79, "oxygen_bond_angstrom": 1.841, "share_of_its_oxygens_on_Si": 0.12, "share_of_its_oxygens_on_Hf": 0.75}, "Sr": {"effective_coordination_number": 4.71, "oxygen_bond_angstrom": 2.475, "share_of_its_oxygens_on_Si": 0.5, "share_of_its_oxygens_on_Hf": 0.62}}, "Si_O_Si_bridges": 44, "oxygens_on_one_Si": 9, "O_O_bonds": 0}, "HSE06_on_that_structure": {"vacuum_step_hafnia_less_silica_eV": -1.249, "slab_gap_eV": 5.019}, "structure_from_the_learned_potentials": {"cell_angstrom": [10.5, 10.5, 29.0], "elements": "O Si Si O O Si Si O O Si O O Si O O O O O Si O O O O O O O O O Si O O Si O O O Si Si O O O Si O O O Si O O Si O O Si Si Si O Si O O O O Si O O Si Si Si O Si Si O O O O Hf Hf O Hf Hf O O O Hf Hf O O O O O O O O O O Hf O O O Hf Hf Hf O O O O O O Hf O Hf O O O O O O O O O Hf Hf Hf O O O Hf O O O Hf O O Hf Hf Hf O O Hf O O Hf O O Hf O Hf O O Ga Sr O O Sr Sr Sr O Ga O Sr O O O Sr", "tags": "10001011111010010011000010101010111011110000100001011100011010100010011012111211221212221212222112122111222112121122222121111112121121222211112211111111111111111", "positions_angstrom": [[10.244, 0.239, 9.783], [2.773, 7.508, 6.124], [5.548, 6.995, 6.928], [3.584, 1.217, 7.869], [1.971, 1.557, 9.95], [3.217, 6.475, 8.634], [9.876, 5.366, 10.716], [10.147, 2.539, 10.957], [4.128, 0.053, 10.359], [4.777, 9.529, 11.463], [6.183, 10.222, 12.005], [2.497, 7.604, 7.723], [0.581, 1.255, 10.748], [8.548, 8.969, 5.966], [0.393, 4.509, 6.702], [8.663, 9.289, 11.65], [6.854, 7.806, 7.44], [10.115, 5.268, 9.065], [3.496, 1.371, 9.498], [5.168, 7.993, 11.024], [9.142, 8.653, 8.536], [6.147, 5.694, 6.166], [2.276, 0.732, 5.736], [8.913, 0.657, 7.503], [0.683, 5.254, 11.57], [10.33, 0.14, 5.359], [8.386, 2.454, 9.194], [8.212, 4.478, 7.41], [10.315, 7.199, 14.22], [4.796, 1.503, 5.586], [8.596, 4.41, 11.174], [2.027, 4.667, 6.656], [5.316, 5.248, 10.384], [10.263, 8.167, 15.588], [4.242, 2.757, 9.921], [0.05, 9.358, 8.957], [5.511, 3.768, 9.686], [0.928, 0.555, 12.171], [3.868, 9.422, 12.846], [3.088, 6.646, 10.228], [6.69, 4.342, 6.867], [7.545, 0.778, 5.242], [4.416, 7.71, 5.972], [2.776, 3.269, 6.246], [7.659, 0.004, 11.28], [5.593, 3.934, 8.009], [2.401, 5.958, 5.688], [9.656, 5.201, 7.518], [9.346, 6.672, 6.907], [8.052, 1.486, 11.834], [8.824, 0.057, 5.971], [4.456, 6.462, 11.09], [9.892, 8.189, 11.432], [0.505, 8.441, 10.243], [1.202, 10.078, 6.064], [2.55, 5.073, 8.144], [4.798, 6.534, 8.288], [9.096, 6.825, 11.061], [4.353, 6.044, 12.615], [6.364, 1.635, 6.0], [6.593, 3.073, 10.686], [6.475, 1.238, 7.582], [8.455, 2.816, 10.793], [3.366, 1.736, 6.353], [7.773, 1.135, 8.565], [0.888, 9.844, 7.654], [4.177, 8.993, 14.423], [8.456, 7.984, 7.232], [6.737, 3.186, 5.755], [4.092, 10.392, 15.253], [7.341, 0.062, 9.702], [1.851, 8.677, 5.47], [4.734, 2.027, 19.64], [4.636, 2.221, 23.332], [2.81, 2.376, 16.406], [8.115, 3.78, 19.503], [4.809, 9.102, 19.345], [2.885, 1.072, 23.756], [5.062, 8.582, 17.406], [0.099, 8.089, 12.884], [2.883, 10.138, 22.228], [6.388, 10.137, 22.227], [9.449, 2.183, 19.492], [4.636, 3.474, 21.75], [1.55, 3.814, 18.347], [6.388, 8.764, 23.696], [9.886, 8.763, 23.708], [8.147, 8.726, 21.745], [3.213, 7.897, 15.185], [2.884, 6.325, 23.757], [4.418, 0.668, 18.186], [4.636, 0.749, 21.941], [9.883, 4.883, 22.233], [8.135, 6.002, 21.937], [6.387, 1.072, 23.755], [2.881, 2.035, 20.192], [4.842, 6.872, 16.235], [4.635, 7.471, 23.328], [1.058, 5.728, 19.218], [1.128, 8.725, 21.745], [8.138, 3.476, 21.748], [9.895, 10.141, 20.12], [6.309, 10.22, 20.067], [6.836, 2.158, 19.478], [1.135, 0.753, 21.939], [2.882, 4.885, 22.235], [4.634, 5.999, 21.942], [1.044, 2.427, 19.64], [6.426, 4.759, 20.149], [6.387, 3.513, 23.703], [2.984, 9.68, 20.061], [8.138, 0.752, 21.936], [6.241, 2.449, 15.391], [1.658, 9.16, 17.352], [1.134, 3.474, 21.752], [2.881, 8.765, 23.696], [6.385, 6.324, 23.755], [8.138, 2.219, 23.33], [6.385, 4.886, 22.232], [1.562, 7.283, 16.442], [4.637, 8.724, 21.745], [4.611, 3.594, 18.318], [5.441, 7.371, 19.801], [8.168, 0.539, 19.512], [5.799, 5.912, 17.701], [9.932, 4.789, 20.013], [0.552, 7.596, 19.319], [8.137, 7.471, 23.328], [1.193, 0.866, 18.328], [9.881, 3.511, 23.706], [6.025, 4.066, 16.463], [2.739, 0.522, 16.74], [1.132, 7.472, 23.329], [2.87, 5.284, 20.128], [9.882, 6.32, 23.757], [9.886, 10.133, 22.23], [9.885, 1.068, 23.757], [1.133, 6.0, 21.941], [4.776, 5.643, 19.412], [7.798, 4.137, 17.572], [1.493, 0.461, 15.072], [1.134, 9.415, 19.41], [2.885, 3.514, 23.708], [1.135, 2.218, 23.334], [6.415, 5.673, 15.314], [3.042, 6.428, 17.659], [2.045, 1.096, 13.472], [10.087, 10.414, 16.282], [1.124, 6.316, 14.636], [5.622, 8.264, 14.656], [2.305, 4.767, 13.127], [6.166, 0.194, 16.417], [6.921, 6.587, 13.036], [4.061, 4.822, 15.904], [3.035, 3.97, 17.195], [8.177, 10.445, 17.686], [5.553, 2.269, 12.971], [8.922, 6.432, 14.234], [3.19, 2.392, 13.138], [0.356, 5.961, 17.325], [8.519, 6.347, 16.661]]}, "structure_after_r2SCAN": {"cell_angstrom": [10.5, 10.5, 29.0], "elements": "O Si Si O O Si Si O O Si O O Si O O O O O Si O O O O O O O O O Si O O Si O O O Si Si O O O Si O O O Si O O Si O O Si Si Si O Si O O O O Si O O Si Si Si O Si Si O O O O Hf Hf O Hf Hf O O O Hf Hf O O O O O O O O O O Hf O O O Hf Hf Hf O O O O O O Hf O Hf O O O O O O O O O Hf Hf Hf O O O Hf O O O Hf O O Hf Hf Hf O O Hf O O Hf O O Hf O Hf O O Ga Sr O O Sr Sr Sr O Ga O Sr O O O Sr", "tags": "10001011111010010011000010101010111011110000100001011100011010100010011012111211221212221212222112122111222112121122222121111112121121222211112211111111111111111", "positions_angstrom": [[10.23, 0.251, 9.752], [2.773, 7.508, 6.124], [5.548, 6.995, 6.928], [3.584, 1.217, 7.869], [1.988, 1.573, 9.913], [3.217, 6.475, 8.634], [9.94, 5.362, 10.704], [10.162, 2.588, 10.863], [4.199, 0.086, 10.262], [4.875, 9.513, 11.291], [6.245, 10.205, 11.932], [2.497, 7.604, 7.723], [0.58, 1.289, 10.675], [8.548, 8.969, 5.966], [0.393, 4.509, 6.702], [8.75, 9.293, 11.639], [6.854, 7.806, 7.44], [10.115, 5.268, 9.065], [3.52, 1.404, 9.479], [5.294, 8.03, 10.746], [9.142, 8.653, 8.536], [6.147, 5.694, 6.166], [2.276, 0.732, 5.736], [8.913, 0.657, 7.503], [0.75, 5.246, 11.537], [10.33, 0.14, 5.359], [8.365, 2.47, 9.17], [8.212, 4.478, 7.41], [10.571, 7.148, 14.063], [4.796, 1.503, 5.586], [8.628, 4.436, 11.182], [2.027, 4.667, 6.656], [5.414, 5.27, 10.343], [10.51, 8.056, 15.471], [4.272, 2.781, 9.911], [0.05, 9.358, 8.957], [5.545, 3.777, 9.679], [0.896, 0.589, 12.096], [3.92, 9.291, 12.601], [3.14, 6.623, 10.235], [6.69, 4.342, 6.867], [7.545, 0.778, 5.242], [4.416, 7.71, 5.972], [2.776, 3.269, 6.246], [7.733, -0.012, 11.249], [5.593, 3.934, 8.009], [2.401, 5.958, 5.688], [9.656, 5.201, 7.518], [9.346, 6.672, 6.907], [8.115, 1.478, 11.791], [8.824, 0.057, 5.971], [4.582, 6.534, 11.002], [9.996, 8.213, 11.404], [0.582, 8.453, 10.194], [1.202, 10.078, 6.064], [2.55, 5.073, 8.144], [4.798, 6.534, 8.288], [9.199, 6.844, 11.037], [4.54, 6.185, 12.539], [6.364, 1.635, 6.0], [6.632, 3.094, 10.692], [6.475, 1.238, 7.582], [8.469, 2.836, 10.766], [3.366, 1.736, 6.353], [7.773, 1.135, 8.565], [0.888, 9.844, 7.654], [4.39, 8.863, 14.133], [8.456, 7.984, 7.232], [6.737, 3.186, 5.755], [4.423, 10.306, 14.89], [7.382, 0.038, 9.68], [1.851, 8.677, 5.47], [5.113, 1.967, 19.204], [5.035, 2.089, 22.896], [3.155, 2.351, 16.055], [8.495, 3.604, 19.093], [5.204, 8.974, 18.908], [3.284, 0.941, 23.32], [5.361, 8.398, 16.997], [0.29, 8.154, 12.799], [3.282, 10.007, 21.793], [6.787, 10.005, 21.791], [9.835, 2.028, 19.094], [5.034, 3.342, 21.314], [1.912, 3.653, 18.015], [6.786, 8.632, 23.261], [10.285, 8.631, 23.272], [8.545, 8.594, 21.31], [3.475, 7.777, 14.941], [3.282, 6.193, 23.321], [4.845, 0.559, 17.782], [5.034, 0.618, 21.505], [10.282, 4.752, 21.797], [8.534, 5.87, 21.501], [6.785, 0.94, 23.319], [3.277, 1.865, 19.807], [5.174, 6.671, 15.74], [5.034, 7.34, 22.893], [1.428, 5.516, 18.832], [1.526, 8.594, 21.31], [8.537, 3.344, 21.312], [10.281, 9.953, 19.673], [6.742, 10.013, 19.642], [7.209, 1.995, 19.145], [1.533, 0.621, 21.504], [3.281, 4.753, 21.799], [5.033, 5.867, 21.506], [1.431, 2.273, 19.288], [6.823, 4.629, 19.71], [6.786, 3.382, 23.267], [3.391, 9.572, 19.646], [8.536, 0.621, 21.501], [6.54, 2.241, 15.085], [2.128, 9.135, 16.95], [1.533, 3.343, 21.317], [3.28, 8.633, 23.261], [6.784, 6.192, 23.32], [8.536, 2.088, 22.895], [6.784, 4.754, 21.796], [1.833, 7.193, 16.273], [5.035, 8.592, 21.31], [4.975, 3.504, 17.89], [5.835, 7.244, 19.37], [8.546, 0.379, 19.111], [6.14, 5.788, 17.253], [10.263, 4.685, 19.62], [1.268, 7.468, 18.604], [8.536, 7.34, 22.892], [1.572, 0.758, 17.956], [10.28, 3.38, 23.271], [6.37, 3.902, 16.082], [3.132, 0.488, 16.396], [1.531, 7.341, 22.894], [3.273, 5.138, 19.724], [10.281, 6.188, 23.322], [10.284, 10.002, 21.795], [10.284, 0.937, 23.322], [1.532, 5.868, 21.506], [5.17, 5.516, 18.996], [8.14, 3.957, 17.178], [1.83, 0.383, 14.802], [1.568, 9.34, 18.972], [3.284, 3.382, 23.272], [1.533, 2.087, 22.899], [6.782, 5.478, 14.9], [3.343, 6.02, 17.211], [2.191, 1.09, 13.22], [10.412, 10.374, 15.92], [1.396, 6.289, 14.421], [5.864, 8.152, 14.266], [2.549, 4.769, 12.925], [6.55, -0.086, 15.957], [7.238, 6.311, 12.682], [4.451, 4.657, 15.385], [3.359, 3.998, 16.773], [8.51, 10.321, 17.287], [5.608, 2.134, 12.874], [9.19, 6.378, 14.007], [3.283, 2.389, 12.82], [0.626, 5.708, 16.984], [8.794, 6.216, 16.394]]}, "run_times": ["melt and quench of 2 cells with the learned potential PET-MAD, 64 runs (161 atoms): 2,079 to 7,228 s each on 4 vCPUs (AMD EPYC, Intel Xeon).", "r²SCAN relaxation, 128 runs (161 atoms): 100 to 903 s each on 16 vCPUs (AMD EPYC, Intel Xeon).", "HSE06 single point, 4 runs (161 atoms): 386 to 603 s each on 16 vCPUs (AMD EPYC)."]}